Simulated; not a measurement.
{"formula": "Bi2MoO6", "space_group": "P4_2/mnm", "property": "spin–orbit splittings at the band edges", "method": {"name": "r²SCAN with spin–orbit coupling", "program": "dft", "known_error": "In our tests on 11 semiconductors with no atom heavier than tellurium, r²SCAN's split-off energies were typically 5% under the measured ones (in Carrier and Wei, arXiv:cond-mat/0403409), while its gaps are usually too narrow, and its spin splittings have had only one test against measurement (Sakano et al., arXiv:1205.3005)."}, "notes": ["The bands, and so the gap, were made self-consistent with spin–orbit coupling, with no atom moved.", "The crystal has an inversion, which with time reversal keeps every level twofold, so no band's spins are split.", "The remaining notes are on the crystal's structure and ground state.", "With spin–orbit coupling a gap in r²SCAN is usually too narrow, so it needn't be nearer the real one than the gap without."], "caution": "The crystal's structure or ground state is in some doubt; see the notes after the results.", "values": {"r²SCAN_gap_without_the_coupling_eV": 1.05, "r²SCAN_gap_with_the_coupling_eV": 0.9, "valence_top_at": "Γ", "conduction_bottom_at": "M", "valence_spin_splitting_meV": 0, "valence_spin_splitting_coefficient_α_eV_Å": 0, "conduction_spin_splitting_meV": 0, "conduction_spin_splitting_coefficient_α_eV_Å": 0}, "measured": ["Measured on Bi2MoO6 (Pca21): band gap 2.68 eV (powder, UV-visible absorption edge).", "Measured on Bi2MoO6 (γ, Pca21): optical gap 2.7 eV.", "Measured on Bi2MoO6 (orthorhombic Aurivillius, Pca21): optical gap 2.7 eV (approximate)."], "structure": {"cell": {"a": 5.029, "c": 10.301}, "sites": [["Bi", "4e", 0, 0, 0.3359], ["Mo", "2a", 0, 0, 0], ["O", "4f", 0.2757, 0.2757, 0], ["O", "8j", 0.3189, 0.3189, 0.3623]], "relaxed_in": "r²SCAN", "starting_structure": "a calculated one from the Alexandria database"}, "ground_state": {"method": "r²SCAN", "program": "dft", "energy_above_hull_meV_per_atom": 152, "magnetic_order": "none"}, "notes_on_the_results": {"notes": ["Without the coupling, neither edge is a threefold level that lies clear of the other bands, so no split-off energy is given.", "The remaining notes are on the crystal's structure and ground state.", "The crystal lies 152 meV per atom above another structure of this formula, a measured one (COD 9011351) in space group Pca2_1.", "At its size, the gap in r²SCAN is typically 20 to 40% too narrow, by our tests, and can be under half the real one."]}, "run_times": {"this_property": ["r²SCAN+SOC single point with band energies (18 atoms, 75 k-points, with a search for the band edges over many further k-points): 14 s on 16 vCPUs (AMD EPYC)."]}}